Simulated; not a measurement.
{"material": "VPt₃ on c-BN(001)", "family": "contacts to nitride semiconductors", "design": {"semiconductor": "c-BN", "face": "(001)", "contact": "VPt3"}, "name": "VPt₃ on c-BN(001)", "semiconductor": "c-BN", "semiconductor_face": "(001)", "contact": "VPt3", "contact_structure": "relaxed from COD 2311011", "contact_space_group": "I4/mmm", "spin": "none, so any magnetic order is left out", "terminating_element": null, "segregated_element": null, "method": "Periodic cells of alternating semiconductor and contact, each with two interfaces and its own orientation of the contact, which takes the strain. The learned potential PET-MAD chose each cell's endings and arrangement. Our DFT code then relaxed all but the semiconductor's middle in r²SCAN (PAW, 480 eV). A barrier joins r²SCAN's Fermi level to the bulk's HSE06 band edges through the electrostatic potential in that middle, with spin–orbit coupling in the valence edge. It and the interface energy are means of the cell's two interfaces. The interface energy is against the bulk semiconductor and the strained contact, whose strain energy is the learned potential's, at the chemical potentials given, which are in the middle of any range that is left free, and against the pure element for any added atoms. That with no reservoir has each cell at the potentials that favour it least, of those that the two crystals allow. A relaxation has settled once its forces are under 0.12 eV/Å and the next step promises under 0.03 eV, or once they are under 0.35 eV/Å and two steps have gained under 0.03 eV.", "check_against_measurements": {"summary": "This method failed its comparison with measurements on such contacts. Against published electron barriers of 13 contacts on GaN and AlN, it was 1.16 eV off (root mean square), though studies of n-type and p-type layers differ by more than that among themselves. Within one study, the difference between two contacts was 1.00 eV off, which is worse than the 0.42 eV of predicting none. AlGaN₂, BN, most compounds and interface energies are unchecked. That comparison came before the search was made to favour stoichiometric faces, and a rerun of most of its cases was still worse than predicting none. The calculated gaps of GaN and AlN are 3.15 and 5.61 eV, against a measured 3.43 (Liu et al., MRS Proceedings) and 6.02 (Physical Review B 82, 075208, 2010). So these values are this method's, and aren't known to be a real contact's.", "properties": {}}, "notes": ["every interface is clean and at 0 K; the search lets the outer 3 to 4 Å of each crystal mix, which for a reactive metal can take up most or all of the contact, as that may be only 11 Å thick", "the search is short and can miss the lowest arrangement, and the barriers have no image lowering or band bending", "the k-mesh is shifted to leave out the zone's centre, so states at a band's very edge aren't sampled; a negative barrier means that the Fermi level lies in the band, and its size is rough", "VASP supplied the band edges' small steps from the k-mesh to the true extrema, and the spin–orbit shift", "in choosing the cells, any more or less N than a stoichiometric face has was priced at whichever end of the semiconductor's range of chemical potentials favours it least"], "electron_barrier_eV": 3.31, "hole_barrier_eV": 2.48, "hse06_band_gap_eV": 5.78, "interface_energy_J_per_m2": 3.19, "interface_energy_with_no_reservoir_J_per_m2": 3.69, "values_are": "means over the cells", "cells_without_a_result": 0, "barrier_standard_error_eV": 0.16, "barrier_standard_error_is": "from the 0.27 eV by which such a contact's cells usually scatter", "chemical_potentials_against_the_elements_eV": {"B": -1.32, "N": -1.32, "V": -0.98, "Pt": -0.33}, "cells": [{"contact_face": "(001)", "contact_strains_percent": [4.5, 4.5], "area_angstrom2": 32.6, "formula": "B45N46Pt20V8", "electron_barrier_eV": 3.25, "hole_barrier_eV": 2.53, "interface_energy_J_per_m2": 3.53, "rough_electron_barriers_at_the_semiconductors_upper_and_lower_faces_from_the_field_in_its_middle_eV": [3.19, 3.3], "k_mesh": [6, 6, 1], "largest_force_eV_per_angstrom": 0.319, "relaxation_settled": true, "thickest_mixed_layer_angstrom": 0.0, "contact_atoms": 28, "contact_atoms_over_3.6_angstrom_from_the_semiconductors": 15, "structure_from_the_learned_potential": {"lattice_angstrom": [[2.555, 5.11, 0.0], [-5.11, 2.555, 0.0], [-1.995, 1.288, 29.978]], "species": ["Pt", "Pt", "Pt", "Pt", "V", "V", "Pt", "Pt", "N", "N", "N", "B", "B", "B", "B", "B", "N", "N", "N", "N", "N", "B", "B", "B", "B", "B", "N", "N", "N", "N", "N", "B", "B", "B", "B", "B", "N", "N", "N", "N", "N", "B", "B", "B", "B", "B", "N", "N", "N", "N", "N", "B", "B", "B", "B", "B", "N", "N", "N", "N", "N", "B", "B", "B", "B", "B", "N", "N", "N", "N", "N", "B", "B", "B", "B", "B", "N", "N", "N", "N", "N", "B", "B", "B", "B", "B", "N", "N", "N", "N", "N", "B", "B", "B", "B", "B", "N", "N", "N", "Pt", "Pt", "V", "V", "Pt", "Pt", "Pt", "Pt", "V", "V", "Pt", "Pt", "Pt", "Pt", "Pt", "Pt", "V", "V", "Pt", "Pt"], "cartesian_positions_angstrom": [[2.026, 5.078, -11.395], [0.696, 2.581, -11.418], [-1.916, 3.856, -11.213], [-0.551, 6.354, -11.054], [-2.649, 5.86, -9.461], [-0.533, 3.692, -9.257], [-3.739, 3.004, -8.982], [1.23, 5.485, -8.858], [-3.835, 5.008, -8.102], [-1.366, 5.068, -8.108], [-1.228, 2.441, -8.041], [-0.135, 5.15, -7.242], [-5.087, 2.579, -7.229], [-2.461, 2.564, -7.212], [-2.575, 5.078, -7.199], [0.044, 2.519, -7.188], [-2.555, 6.409, -6.342], [-0.03, 6.401, -6.328], [0.007, 3.843, -6.325], [-2.546, 3.816, -6.291], [0.027, 1.252, -6.289], [1.272, 3.849, -5.42], [-1.284, 6.398, -5.402], [-1.272, 1.27, -5.408], [-1.266, 3.83, -5.396], [-3.814, 3.813, -5.384], [-1.281, 5.11, -4.519], [1.285, 2.56, -4.524], [-1.271, 2.549, -4.519], [1.272, 5.112, -4.515], [-3.831, 2.55, -4.501], [-0.006, 5.112, -3.61], [-2.551, 2.553, -3.611], [-2.554, 5.111, -3.613], [0.004, -0.001, -3.607], [0.008, 2.556, -3.615], [0.0, 6.387, -2.71], [-2.555, 3.832, -2.71], [-2.555, 6.387, -2.71], [0.0, 1.278, -2.71], [0.0, 3.832, -2.71], [1.278, 3.832, -1.807], [-1.278, 1.278, -1.807], [-1.278, 3.832, -1.807], [-1.278, 6.387, -1.807], [-3.832, 3.832, -1.807], [1.278, 5.11, -0.903], [-1.278, 2.555, -0.903], [-1.278, 5.11, -0.903], [-3.832, 2.555, -0.903], [-3.832, 5.11, -0.903], [-2.555, 5.11, 0.0], [0.0, 0.0, 0.0], [0.0, 2.555, 0.0], [0.0, 5.11, 0.0], [-2.555, 2.555, 0.0], [-2.555, 6.387, 0.903], [0.0, 1.278, 0.903], [0.0, 3.832, 0.903], [0.0, 6.387, 0.903], [-2.555, 3.832, 0.903], [-1.278, 3.832, 1.807], [-1.278, 6.387, 1.807], [-3.832, 3.832, 1.807], [1.278, 3.832, 1.807], [-1.278, 1.278, 1.807], [-1.278, 5.11, 2.71], [-3.832, 2.555, 2.71], [-3.832, 5.11, 2.71], [1.278, 5.11, 2.71], [-1.278, 2.555, 2.71], [-0.006, 2.553, 3.604], [0.0, 5.109, 3.604], [-2.552, 2.558, 3.599], [-2.548, 5.105, 3.6], [-0.001, 0.001, 3.601], [-0.01, 3.831, 4.511], [-0.004, 1.276, 4.507], [-2.558, 1.281, 4.508], [-2.559, 6.383, 4.504], [-2.55, 3.831, 4.51], [1.269, 3.844, 5.39], [-1.278, 1.279, 5.395], [-1.28, 6.388, 5.391], [-3.828, 3.822, 5.388], [-1.28, 3.836, 5.416], [1.273, 5.123, 6.285], [-3.83, 2.541, 6.284], [1.278, 2.555, 6.29], [-1.275, 2.584, 6.342], [-1.277, 5.089, 6.342], [0.034, 2.479, 7.194], [-2.588, 5.178, 7.192], [-5.11, 2.558, 7.182], [-2.586, 2.487, 7.204], [0.033, 5.172, 7.205], [0.107, 1.242, 8.039], [-2.66, 6.419, 8.03], [0.001, 6.385, 8.12], [-3.011, 3.778, 8.922], [0.453, 3.883, 8.926], [-1.096, 1.819, 9.396], [-1.456, 5.854, 9.396], [-1.277, 3.835, 11.086], [-2.558, 7.661, 11.176], [-3.838, 5.108, 11.276], [-2.554, 1.276, 11.397], [0.591, 4.404, 13.091], [-3.141, 3.259, 13.093], [-1.929, 5.63, 13.107], [-0.632, 2.03, 13.112], [-3.831, 5.111, 15.006], [-2.563, 1.285, 14.97], [-2.542, 7.666, 14.85], [-1.28, 3.83, 15.109], [-1.956, 5.882, 16.882], [-0.627, 1.768, 16.844], [0.802, 4.491, 16.847], [-3.357, 3.186, 16.882]]}, "structure_relaxed_in_r2scan": {"lattice_angstrom": [[2.555, 5.11, 0.0], [-5.11, 2.555, 0.0], [-2.035, 1.361, 29.771]], "species": ["Pt", "Pt", "Pt", "Pt", "V", "V", "Pt", "Pt", "N", "N", "N", "B", "B", "B", "B", "B", "N", "N", "N", "N", "N", "B", "B", "B", "B", "B", "N", "N", "N", "N", "N", "B", "B", "B", "B", "B", "N", "N", "N", "N", "N", "B", "B", "B", "B", "B", "N", "N", "N", "N", "N", "B", "B", "B", "B", "B", "N", "N", "N", "N", "N", "B", "B", "B", "B", "B", "N", "N", "N", "N", "N", "B", "B", "B", "B", "B", "N", "N", "N", "N", "N", "B", "B", "B", "B", "B", "N", "N", "N", "N", "N", "B", "B", "B", "B", "B", "N", "N", "N", "Pt", "Pt", "V", "V", "Pt", "Pt", "Pt", "Pt", "V", "V", "Pt", "Pt", "Pt", "Pt", "Pt", "Pt", "V", "V", "Pt", "Pt"], "cartesian_positions_angstrom": [[2.065, 5.004, -11.397], [0.745, 2.516, -11.292], [-1.839, 3.804, -11.162], [-0.558, 6.307, -11.164], [-2.594, 5.833, -9.408], [-0.504, 3.69, -9.234], [-3.774, 2.945, -8.949], [1.219, 5.468, -8.913], [-3.825, 5.033, -8.112], [-1.361, 5.039, -8.077], [-1.216, 2.461, -8.053], [-0.098, 5.149, -7.244], [-5.106, 2.577, -7.24], [-2.478, 2.562, -7.242], [-2.588, 5.071, -7.19], [0.04, 2.513, -7.199], [-2.56, 6.409, -6.344], [-0.023, 6.4, -6.334], [0.012, 3.841, -6.328], [-2.556, 3.811, -6.296], [0.012, 1.254, -6.3], [1.277, 3.844, -5.433], [-1.285, 6.404, -5.426], [-1.281, 1.274, -5.421], [-1.274, 3.835, -5.42], [-3.829, 3.816, -5.403], [-1.277, 5.118, -4.525], [1.28, 2.557, -4.522], [-1.277, 2.558, -4.521], [1.271, 5.11, -4.523], [-3.837, 2.553, -4.503], [-0.002, 5.113, -3.614], [-2.557, 2.551, -3.61], [-2.554, 5.113, -3.618], [-0.007, -0.002, -3.609], [0.002, 2.555, -3.616], [0.0, 6.387, -2.71], [-2.555, 3.832, -2.71], [-2.555, 6.387, -2.71], [0.0, 1.278, -2.71], [0.0, 3.832, -2.71], [1.278, 3.832, -1.807], [-1.278, 1.278, -1.807], [-1.278, 3.832, -1.807], [-1.278, 6.387, -1.807], [-3.832, 3.832, -1.807], [1.278, 5.11, -0.903], [-1.278, 2.555, -0.903], [-1.278, 5.11, -0.903], [-3.832, 2.555, -0.903], [-3.832, 5.11, -0.903], [-2.555, 5.11, 0.0], [0.0, 0.0, 0.0], [0.0, 2.555, 0.0], [0.0, 5.11, 0.0], [-2.555, 2.555, 0.0], [-2.555, 6.387, 0.903], [0.0, 1.278, 0.903], [0.0, 3.832, 0.903], [0.0, 6.387, 0.903], [-2.555, 3.832, 0.903], [-1.278, 3.832, 1.807], [-1.278, 6.387, 1.807], [-3.832, 3.832, 1.807], [1.278, 3.832, 1.807], [-1.278, 1.278, 1.807], [-1.278, 5.11, 2.71], [-3.832, 2.555, 2.71], [-3.832, 5.11, 2.71], [1.278, 5.11, 2.71], [-1.278, 2.555, 2.71], [-0.002, 2.553, 3.613], [-0.0, 5.108, 3.61], [-2.554, 2.561, 3.609], [-2.553, 5.11, 3.612], [-0.001, 0.009, 3.609], [0.0, 3.833, 4.511], [0.003, 1.282, 4.517], [-2.556, 1.28, 4.506], [-2.547, 6.392, 4.504], [-2.543, 3.832, 4.516], [1.28, 3.84, 5.396], [-1.281, 1.281, 5.408], [-1.274, 6.386, 5.411], [-3.823, 3.829, 5.4], [-1.27, 3.834, 5.435], [1.276, 5.124, 6.297], [-3.812, 2.546, 6.296], [1.285, 2.557, 6.293], [-1.272, 2.574, 6.354], [-1.268, 5.092, 6.354], [0.045, 2.511, 7.211], [-2.586, 5.162, 7.211], [-5.101, 2.553, 7.189], [-2.576, 2.512, 7.243], [0.037, 5.16, 7.24], [0.096, 1.243, 8.025], [-2.642, 6.424, 8.032], [0.008, 6.39, 8.155], [-3.014, 3.794, 8.946], [0.464, 3.878, 8.944], [-1.03, 1.881, 9.37], [-1.508, 5.787, 9.362], [-1.278, 3.841, 11.19], [-2.557, 7.671, 11.05], [-3.835, 5.119, 11.283], [-2.553, 1.279, 11.281], [0.655, 4.446, 13.012], [-3.229, 3.219, 12.978], [-1.92, 5.786, 13.043], [-0.643, 1.904, 13.049], [-3.82, 5.104, 14.826], [-2.565, 1.299, 14.902], [-2.538, 7.676, 14.86], [-1.284, 3.846, 14.884], [-1.979, 5.8, 16.788], [-0.662, 1.876, 16.686], [0.708, 4.417, 16.661], [-3.261, 3.264, 16.733]]}}, {"contact_face": "(110)", "contact_strains_percent": [-2.1, -6.5], "area_angstrom2": 39.2, "formula": "B51N51Pt26V11", "electron_barrier_eV": 3.55, "hole_barrier_eV": 2.23, "interface_energy_J_per_m2": 3.58, "rough_electron_barriers_at_the_semiconductors_upper_and_lower_faces_from_the_field_in_its_middle_eV": [3.37, 3.73], "k_mesh": [6, 4, 1], "largest_force_eV_per_angstrom": 0.236, "relaxation_settled": true, "thickest_mixed_layer_angstrom": 0.0, "contact_atoms": 37, "contact_atoms_over_3.6_angstrom_from_the_semiconductors": 22, "structure_from_the_learned_potential": {"lattice_angstrom": [[5.11, 0.0, 0.0], [0.0, 7.665, 0.0], [-2.246, 0.956, 29.664]], "species": ["V", "V", "Pt", "Pt", "Pt", "Pt", "Pt", "Pt", "Pt", "V", "V", "V", "B", "B", "B", "N", "N", "N", "N", "N", "N", "B", "B", "B", "B", "B", "B", "N", "N", "N", "N", "N", "N", "B", "B", "B", "B", "B", "B", "N", "N", "N", "N", "N", "N", "B", "B", "B", "B", "B", "B", "N", "N", "N", "N", "N", "N", "B", "B", "B", "B", "B", "B", "N", "N", "N", "N", "N", "N", "B", "B", "B", "B", "B", "B", "N", "N", "N", "N", "N", "N", "B", "B", "B", "B", "B", "B", "N", "N", "N", "N", "N", "N", "B", "B", "B", "B", "B", "B", "N", "N", "N", "N", "N", "N", "B", "B", "B", "B", "B", "B", "N", "N", "N", "Pt", "Pt", "Pt", "V", "V", "Pt", "Pt", "Pt", "Pt", "V", "V", "Pt", "Pt", "Pt", "Pt", "Pt", "Pt", "V", "V", "Pt", "Pt", "Pt", "Pt", "Pt", "Pt"], "cartesian_positions_angstrom": [[2.556, 0.259, -11.587], [5.106, 4.114, -11.44], [2.55, 4.196, -11.262], [5.101, 7.178, -10.498], [3.841, 2.115, -10.068], [1.257, 2.117, -10.06], [2.542, 7.473, -9.068], [3.828, 4.932, -8.864], [1.277, 4.919, -8.864], [5.105, 0.008, -7.969], [2.556, 2.53, -7.875], [5.1, 2.619, -7.831], [-0.002, 5.103, -7.153], [2.552, 5.08, -7.15], [2.55, 7.644, -7.062], [-0.001, 1.3, -6.362], [-0.003, 6.359, -6.334], [2.554, 6.363, -6.299], [2.554, 1.226, -6.295], [2.555, 3.871, -6.284], [5.108, 3.887, -6.276], [1.257, 1.28, -5.443], [3.853, 1.284, -5.442], [1.275, 3.831, -5.405], [3.836, 3.836, -5.402], [1.251, 6.383, -5.4], [3.858, 6.386, -5.395], [1.269, -0.002, -4.516], [3.844, 0.004, -4.513], [1.276, 2.549, -4.518], [3.836, 2.553, -4.516], [1.278, 5.111, -4.498], [3.836, 5.115, -4.491], [2.556, 0.003, -3.614], [2.556, 2.551, -3.615], [2.555, 5.113, -3.601], [5.113, 0.002, -3.607], [5.112, 2.553, -3.612], [5.115, 5.11, -3.598], [2.555, 1.278, -2.71], [2.555, 3.832, -2.71], [2.555, 6.387, -2.71], [5.11, 1.278, -2.71], [5.11, 3.832, -2.71], [5.11, 6.387, -2.71], [3.832, 6.387, -1.807], [3.832, 1.278, -1.807], [3.832, 3.832, -1.807], [1.278, 6.387, -1.807], [1.278, 1.278, -1.807], [1.278, 3.832, -1.807], [3.832, 7.665, -0.903], [3.832, 2.555, -0.903], [3.832, 5.11, -0.903], [1.278, 7.665, -0.903], [1.278, 2.555, -0.903], [1.278, 5.11, -0.903], [0.0, 5.11, 0.0], [0.0, 0.0, 0.0], [0.0, 2.555, 0.0], [2.555, 5.11, 0.0], [2.555, 0.0, 0.0], [2.555, 2.555, 0.0], [0.0, 6.387, 0.903], [0.0, 1.278, 0.903], [0.0, 3.832, 0.903], [2.555, 6.387, 0.903], [2.555, 1.278, 0.903], [2.555, 3.832, 0.903], [1.278, 3.832, 1.807], [1.278, 6.387, 1.807], [1.278, 1.278, 1.807], [3.832, 3.832, 1.807], [3.832, 6.387, 1.807], [3.832, 1.278, 1.807], [1.278, 5.11, 2.71], [1.278, 7.665, 2.71], [1.278, 2.555, 2.71], [3.832, 5.11, 2.71], [3.832, 7.665, 2.71], [3.832, 2.555, 2.71], [2.554, 2.556, 3.607], [2.557, 5.113, 3.604], [2.56, 0.009, 3.606], [0.001, 2.556, 3.605], [-0.001, 5.113, 3.604], [-0.004, 0.005, 3.604], [2.561, 6.402, 4.505], [-0.003, 6.393, 4.508], [5.106, 1.279, 4.516], [5.108, 3.832, 4.51], [2.557, 3.827, 4.506], [2.554, 1.282, 4.526], [1.283, 6.399, 5.388], [1.283, 3.836, 5.392], [3.83, 3.824, 5.4], [3.833, 6.396, 5.404], [1.258, 1.276, 5.41], [3.845, 1.282, 5.422], [1.303, 5.14, 6.278], [3.829, 5.088, 6.283], [1.265, 2.561, 6.303], [1.264, 7.643, 6.332], [3.832, 0.018, 6.336], [3.84, 2.565, 6.363], [2.57, 5.118, 7.159], [0.016, 5.117, 7.159], [2.526, 2.456, 7.162], [2.541, 0.063, 7.189], [5.101, 7.6, 7.291], [0.019, 2.644, 7.306], [4.978, 6.326, 8.054], [0.176, 3.928, 8.067], [2.412, 1.266, 8.056], [2.296, 3.786, 8.852], [2.923, 6.35, 8.872], [0.293, 1.289, 8.947], [0.238, 5.23, 9.587], [3.085, 1.258, 9.773], [4.012, 3.434, 10.894], [1.598, 7.037, 11.067], [4.161, 7.013, 11.159], [1.449, 2.97, 11.21], [0.303, 1.217, 12.632], [2.855, 5.071, 12.591], [0.321, 5.066, 12.495], [2.917, 1.268, 12.598], [1.582, 6.981, 13.979], [4.146, 3.207, 13.991], [4.139, 6.941, 14.016], [1.587, 3.178, 14.012], [2.865, 1.249, 15.423], [0.309, 5.094, 15.476], [2.856, 5.083, 15.476], [0.301, 1.228, 15.395], [4.127, 7.032, 16.942], [1.594, 3.115, 16.867], [1.592, 7.029, 16.939], [4.131, 3.114, 16.875]]}, "structure_relaxed_in_r2scan": {"lattice_angstrom": [[5.11, 0.0, 0.0], [0.0, 7.665, 0.0], [-2.32, 1.095, 29.619]], "species": ["V", "V", "Pt", "Pt", "Pt", "Pt", "Pt", "Pt", "Pt", "V", "V", "V", "B", "B", "B", "N", "N", "N", "N", "N", "N", "B", "B", "B", "B", "B", "B", "N", "N", "N", "N", "N", "N", "B", "B", "B", "B", "B", "B", "N", "N", "N", "N", "N", "N", "B", "B", "B", "B", "B", "B", "N", "N", "N", "N", "N", "N", "B", "B", "B", "B", "B", "B", "N", "N", "N", "N", "N", "N", "B", "B", "B", "B", "B", "B", "N", "N", "N", "N", "N", "N", "B", "B", "B", "B", "B", "B", "N", "N", "N", "N", "N", "N", "B", "B", "B", "B", "B", "B", "N", "N", "N", "N", "N", "N", "B", "B", "B", "B", "B", "B", "N", "N", "N", "Pt", "Pt", "Pt", "V", "V", "Pt", "Pt", "Pt", "Pt", "V", "V", "Pt", "Pt", "Pt", "Pt", "Pt", "Pt", "V", "V", "Pt", "Pt", "Pt", "Pt", "Pt", "Pt"], "cartesian_positions_angstrom": [[2.551, 0.029, -11.542], [5.136, 3.991, -11.416], [2.642, 4.012, -11.246], [5.104, 6.966, -10.556], [3.833, 1.81, -10.029], [1.246, 2.127, -9.971], [2.265, 7.412, -9.033], [3.829, 5.07, -8.868], [1.279, 4.788, -8.89], [5.057, -0.062, -7.997], [2.634, 2.576, -7.855], [5.001, 2.615, -7.794], [0.004, 5.105, -7.156], [2.558, 5.078, -7.151], [2.49, 7.648, -7.057], [0.001, 1.292, -6.385], [0.003, 6.349, -6.329], [2.554, 6.367, -6.289], [2.563, 1.23, -6.311], [2.558, 3.877, -6.28], [5.1, 3.891, -6.278], [1.25, 1.286, -5.459], [3.862, 1.278, -5.453], [1.267, 3.829, -5.408], [3.833, 3.833, -5.398], [1.249, 6.385, -5.392], [3.858, 6.386, -5.395], [1.265, 0.002, -4.522], [3.845, 0.002, -4.516], [1.269, 2.552, -4.527], [3.838, 2.548, -4.52], [1.271, 5.113, -4.493], [3.831, 5.116, -4.491], [2.554, 0.004, -3.62], [2.552, 2.548, -3.625], [2.551, 5.113, -3.603], [5.111, 0.001, -3.61], [5.11, 2.552, -3.616], [5.105, 5.111, -3.597], [2.555, 1.278, -2.71], [2.555, 3.832, -2.71], [2.555, 6.387, -2.71], [5.11, 1.278, -2.71], [5.11, 3.832, -2.71], [5.11, 6.387, -2.71], [3.832, 6.387, -1.807], [3.832, 1.278, -1.807], [3.832, 3.832, -1.807], [1.278, 6.387, -1.807], [1.278, 1.278, -1.807], [1.278, 3.832, -1.807], [3.832, 7.665, -0.903], [3.832, 2.555, -0.903], [3.832, 5.11, -0.903], [1.278, 7.665, -0.903], [1.278, 2.555, -0.903], [1.278, 5.11, -0.903], [0.0, 5.11, 0.0], [0.0, 0.0, 0.0], [0.0, 2.555, 0.0], [2.555, 5.11, 0.0], [2.555, 0.0, 0.0], [2.555, 2.555, 0.0], [0.0, 6.387, 0.903], [0.0, 1.278, 0.903], [0.0, 3.832, 0.903], [2.555, 6.387, 0.903], [2.555, 1.278, 0.903], [2.555, 3.832, 0.903], [1.278, 3.832, 1.807], [1.278, 6.387, 1.807], [1.278, 1.278, 1.807], [3.832, 3.832, 1.807], [3.832, 6.387, 1.807], [3.832, 1.278, 1.807], [1.278, 5.11, 2.71], [1.278, 7.665, 2.71], [1.278, 2.555, 2.71], [3.832, 5.11, 2.71], [3.832, 7.665, 2.71], [3.832, 2.555, 2.71], [2.554, 2.553, 3.608], [2.56, 5.113, 3.608], [2.557, 0.002, 3.609], [0.0, 2.555, 3.606], [-0.004, 5.108, 3.612], [-0.002, 0.001, 3.607], [2.557, 6.398, 4.509], [-0.002, 6.394, 4.508], [5.106, 1.278, 4.524], [5.105, 3.825, 4.51], [2.556, 3.825, 4.504], [2.555, 1.278, 4.523], [1.279, 6.402, 5.402], [1.276, 3.83, 5.398], [3.828, 3.823, 5.412], [3.834, 6.392, 5.411], [1.267, 1.272, 5.428], [3.837, 1.28, 5.437], [1.299, 5.139, 6.281], [3.82, 5.085, 6.293], [1.256, 2.56, 6.308], [1.268, 7.637, 6.347], [3.837, 0.014, 6.34], [3.83, 2.571, 6.368], [2.56, 5.121, 7.177], [0.013, 5.116, 7.161], [2.518, 2.49, 7.162], [2.553, 0.035, 7.203], [5.104, 7.607, 7.308], [0.011, 2.635, 7.316], [4.949, 6.316, 8.066], [0.202, 3.931, 8.069], [2.43, 1.282, 8.027], [2.19, 3.796, 8.855], [2.981, 6.351, 8.88], [0.278, 1.288, 8.968], [0.15, 5.191, 9.618], [3.019, 1.216, 9.741], [3.925, 3.374, 10.857], [1.54, 7.005, 10.997], [4.096, 6.968, 11.235], [1.365, 2.901, 11.217], [0.248, 1.162, 12.682], [2.819, 5.023, 12.621], [0.3, 5.011, 12.408], [2.857, 1.226, 12.564], [1.533, 6.92, 13.957], [4.104, 3.183, 13.953], [4.092, 6.864, 14.035], [1.545, 3.144, 14.002], [2.815, 1.21, 15.437], [0.259, 5.011, 15.608], [2.799, 5.004, 15.448], [0.248, 1.215, 15.324], [4.082, 6.979, 16.874], [1.55, 3.036, 16.903], [1.541, 7.032, 16.853], [4.084, 3.048, 16.911]]}}, {"contact_face": "(001)", "contact_strains_percent": [-6.5, -6.5], "area_angstrom2": 26.1, "formula": "B40N40Pt20V8", "electron_barrier_eV": 3.12, "hole_barrier_eV": 2.67, "interface_energy_J_per_m2": 2.45, "rough_electron_barriers_at_the_semiconductors_upper_and_lower_faces_from_the_field_in_its_middle_eV": [2.95, 3.29], "k_mesh": [6, 6, 1], "largest_force_eV_per_angstrom": 0.276, "relaxation_settled": true, "thickest_mixed_layer_angstrom": 0.0, "contact_atoms": 28, "contact_atoms_over_3.6_angstrom_from_the_semiconductors": 18, "structure_from_the_learned_potential": {"lattice_angstrom": [[5.11, 0.0, 0.0], [0.0, 5.11, 0.0], [1.96, -2.545, 33.429]], "species": ["Pt", "Pt", "Pt", "Pt", "V", "V", "Pt", "Pt", "N", "N", "B", "B", "B", "B", "N", "N", "N", "N", "B", "B", "B", "B", "N", "N", "N", "N", "B", "B", "B", "B", "N", "N", "N", "N", "B", "B", "B", "B", "N", "N", "N", "N", "B", "B", "B", "B", "N", "N", "N", "N", "B", "B", "B", "B", "N", "N", "N", "N", "B", "B", "B", "B", "N", "N", "N", "N", "B", "B", "B", "B", "N", "N", "N", "N", "B", "B", "B", "B", "N", "N", "N", "N", "B", "B", "B", "B", "N", "N", "Pt", "Pt", "V", "V", "Pt", "Pt", "Pt", "Pt", "Pt", "Pt", "V", "V", "Pt", "Pt", "Pt", "Pt", "Pt", "Pt", "V", "V"], "cartesian_positions_angstrom": [[2.533, 2.535, -11.889], [5.088, 2.559, -11.873], [5.107, 5.116, -11.409], [2.552, 5.088, -11.454], [1.272, 3.332, -9.793], [3.814, 1.765, -9.791], [1.283, 0.495, -8.922], [3.835, 4.604, -8.918], [1.28, 2.522, -8.072], [3.836, 2.578, -8.071], [0.004, 2.555, -7.234], [2.558, 2.554, -7.235], [2.554, -0.001, -7.2], [5.112, -0.002, -7.2], [5.096, 1.265, -6.312], [2.538, 3.842, -6.314], [2.575, 1.265, -6.311], [0.017, 3.842, -6.31], [3.832, 3.838, -5.412], [1.281, 1.27, -5.409], [3.836, 1.275, -5.397], [1.28, 3.832, -5.4], [3.833, 2.559, -4.52], [1.277, 2.549, -4.518], [3.833, 5.106, -4.51], [1.276, 5.108, -4.51], [2.557, 2.555, -3.611], [2.555, 0.0, -3.6], [5.11, 2.555, -3.61], [5.11, 0.0, -3.599], [2.555, 3.832, -2.71], [2.555, 1.278, -2.71], [5.11, 3.832, -2.71], [5.11, 1.278, -2.71], [3.832, 1.278, -1.807], [3.832, 3.832, -1.807], [1.278, 1.278, -1.807], [1.278, 3.832, -1.807], [3.832, 2.555, -0.903], [3.832, 5.11, -0.903], [1.278, 2.555, -0.903], [1.278, 5.11, -0.903], [0.0, 0.0, 0.0], [0.0, 2.555, 0.0], [2.555, 0.0, 0.0], [2.555, 2.555, 0.0], [0.0, 1.278, 0.903], [0.0, 3.832, 0.903], [2.555, 1.278, 0.903], [2.555, 3.832, 0.903], [1.278, 3.832, 1.807], [1.278, 1.278, 1.807], [3.832, 3.832, 1.807], [3.832, 1.278, 1.807], [1.278, 5.11, 2.71], [1.278, 2.555, 2.71], [3.832, 5.11, 2.71], [3.832, 2.555, 2.71], [2.561, 2.554, 3.604], [2.556, 0.001, 3.604], [-0.004, 2.555, 3.61], [0.001, -0.001, 3.607], [2.558, 3.831, 4.509], [2.556, 1.278, 4.51], [-0.001, 3.834, 4.514], [-0.003, 1.275, 4.513], [1.28, 1.28, 5.399], [1.281, 3.831, 5.399], [3.832, 3.835, 5.407], [3.83, 1.274, 5.408], [1.281, 0.0, 6.307], [1.282, 2.556, 6.308], [3.827, -0.001, 6.324], [3.827, 2.554, 6.32], [0.011, 2.556, 7.187], [0.009, 5.107, 7.188], [2.546, 5.114, 7.214], [2.544, 2.558, 7.212], [0.019, 1.276, 8.09], [0.019, 3.832, 8.089], [2.54, 1.282, 8.146], [2.54, 3.835, 8.146], [1.261, 1.28, 9.011], [3.858, 1.273, 9.01], [1.259, 3.834, 9.012], [3.858, 3.831, 9.014], [3.948, 2.55, 9.893], [3.951, 5.108, 9.894], [0.914, 0.002, 10.723], [0.912, 2.552, 10.728], [3.184, 1.276, 11.307], [3.182, 3.83, 11.342], [4.482, 2.545, 13.211], [4.503, 5.105, 13.17], [1.93, 0.007, 13.371], [1.912, 2.566, 13.388], [3.311, 3.876, 15.34], [0.563, 1.251, 15.359], [3.153, 1.306, 15.428], [0.719, 3.824, 15.517], [4.496, 0.003, 17.54], [1.943, 2.556, 17.437], [1.943, 0.002, 17.517], [4.495, 2.559, 17.478], [3.193, 1.49, 19.669], [0.694, 3.626, 19.67], [3.238, 3.96, 19.516], [0.642, 1.156, 19.511]]}, "structure_relaxed_in_r2scan": {"lattice_angstrom": [[5.11, 0.0, 0.0], [0.0, 5.11, 0.0], [2.11, -2.658, 33.779]], "species": ["Pt", "Pt", "Pt", "Pt", "V", "V", "Pt", "Pt", "N", "N", "B", "B", "B", "B", "N", "N", "N", "N", "B", "B", "B", "B", "N", "N", "N", "N", "B", "B", "B", "B", "N", "N", "N", "N", "B", "B", "B", "B", "N", "N", "N", "N", "B", "B", "B", "B", "N", "N", "N", "N", "B", "B", "B", "B", "N", "N", "N", "N", "B", "B", "B", "B", "N", "N", "N", "N", "B", "B", "B", "B", "N", "N", "N", "N", "B", "B", "B", "B", "N", "N", "N", "N", "B", "B", "B", "B", "N", "N", "Pt", "Pt", "V", "V", "Pt", "Pt", "Pt", "Pt", "Pt", "Pt", "V", "V", "Pt", "Pt", "Pt", "Pt", "Pt", "Pt", "V", "V"], "cartesian_positions_angstrom": [[2.531, 2.544, -11.886], [5.086, 2.577, -11.847], [5.103, 5.129, -11.301], [2.547, 5.099, -11.582], [1.303, 3.34, -9.783], [3.785, 1.786, -9.782], [1.285, 0.519, -8.93], [3.828, 4.61, -8.927], [1.279, 2.536, -8.07], [3.831, 2.59, -8.071], [0.0, 2.561, -7.24], [2.555, 2.555, -7.234], [2.552, -0.002, -7.212], [5.113, 0.002, -7.208], [5.099, 1.268, -6.321], [2.538, 3.846, -6.316], [2.567, 1.26, -6.319], [0.017, 3.85, -6.318], [3.832, 3.844, -5.422], [1.279, 1.265, -5.419], [3.832, 1.272, -5.414], [1.278, 3.84, -5.406], [3.834, 2.559, -4.524], [1.277, 2.55, -4.521], [3.835, 5.111, -4.512], [1.278, 5.112, -4.509], [2.557, 2.555, -3.62], [2.558, 0.0, -3.617], [5.11, 2.555, -3.62], [5.112, 0.0, -3.616], [2.555, 3.832, -2.71], [2.555, 1.278, -2.71], [5.11, 3.832, -2.71], [5.11, 1.278, -2.71], [3.832, 1.278, -1.807], [3.832, 3.832, -1.807], [1.278, 1.278, -1.807], [1.278, 3.832, -1.807], [3.832, 2.555, -0.903], [3.832, 5.11, -0.903], [1.278, 2.555, -0.903], [1.278, 5.11, -0.903], [0.0, 0.0, 0.0], [0.0, 2.555, 0.0], [2.555, 0.0, 0.0], [2.555, 2.555, 0.0], [0.0, 1.278, 0.903], [0.0, 3.832, 0.903], [2.555, 1.278, 0.903], [2.555, 3.832, 0.903], [1.278, 3.832, 1.807], [1.278, 1.278, 1.807], [3.832, 3.832, 1.807], [3.832, 1.278, 1.807], [1.278, 5.11, 2.71], [1.278, 2.555, 2.71], [3.832, 5.11, 2.71], [3.832, 2.555, 2.71], [2.554, 2.557, 3.612], [2.558, -0.002, 3.611], [0.002, 2.558, 3.612], [-0.002, -0.004, 3.61], [2.552, 3.833, 4.517], [2.553, 1.279, 4.509], [-0.002, 3.833, 4.515], [-0.0, 1.278, 4.508], [1.279, 1.285, 5.414], [1.276, 3.832, 5.418], [3.829, 3.833, 5.42], [3.829, 1.274, 5.415], [1.281, 0.005, 6.312], [1.282, 2.558, 6.318], [3.832, 0.001, 6.323], [3.833, 2.554, 6.326], [0.012, 2.558, 7.214], [0.007, 5.114, 7.208], [2.552, 5.114, 7.225], [2.547, 2.56, 7.233], [0.011, 1.278, 8.102], [0.016, 3.843, 8.102], [2.544, 1.276, 8.149], [2.547, 3.845, 8.149], [1.26, 1.294, 9.02], [3.857, 1.285, 9.02], [1.267, 3.821, 9.016], [3.859, 3.846, 9.028], [3.937, 2.565, 9.896], [3.924, 5.119, 9.914], [0.921, 0.004, 10.734], [0.982, 2.56, 10.696], [3.232, 1.348, 11.322], [3.18, 3.843, 11.359], [4.689, 2.656, 13.055], [4.305, 5.214, 13.327], [1.732, -0.207, 13.518], [2.122, 2.357, 13.484], [3.673, 3.513, 15.454], [0.418, 1.432, 15.473], [3.011, 0.9, 15.57], [1.014, 3.961, 15.761], [4.592, -0.08, 17.582], [2.112, 2.422, 17.442], [2.046, -0.119, 17.925], [4.664, 2.475, 17.987], [3.08, 1.498, 19.977], [1.102, 3.404, 20.009], [3.6, 3.979, 19.806], [0.562, 0.926, 19.809]]}}], "notes_on_the_results": {"notes": ["the search could add or remove atoms at the chemical potentials given, as if from a reservoir, and the interface energy includes what that gained; had the two crystals been their only source, with pure elements left over, the same cells would give 3.69 J/m², or less if those elements reacted in turn"]}, "run_times": ["structure search with the learned potential PET-MAD, 3 runs (108 to 139 atoms): 713 to 1,291 s each on 16 vCPUs (AMD EPYC).", "r²SCAN relaxation in our DFT code, 3 runs (108 to 139 atoms): 133 to 490 s each on 16 vCPUs (Intel Xeon).", "r²SCAN single point in our DFT code (119 atoms): 1,318 s on 16 vCPUs (Intel Xeon).", "r²SCAN single point in our DFT code, 2 runs (108 to 139 atoms): 94 to 95 s each on 16 vCPUs (Intel Xeon)."]}